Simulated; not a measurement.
{"series": "Capture at the levels of Sc_Hf–Cu_i in monoclinic HfO₂", "what_changes": "the charge", "about": "These values are gathered from the members' own records, and the series may have further members that aren't given here. A pair of members is compared in the methods that have both. The methods disagree on it if two put it in opposite orders, each by more than any stated margin, and it's otherwise too close to tell if one is within that margin. Signs are counted likewise. A percentage is null where the mean size is within the margin. Agreement between methods doesn't show that they're right.", "quantities": [{"quantity": "the level above the valence band, in eV", "methods_and_checks": ["DFT, in supercells of 120 to 224 sites, with the screened hybrid HSE06, r²SCAN with 1/ε∞ of exact exchange (DD-r²SCAN), the middle-range hybrid HISS and plain r²SCAN. Each has its own band edges and its own curves, along the line between the two charges' minima. A small v is a vacancy. HSE06's levels passed their lab check, missing 55 measured ones, mostly in Si, Ge and GaN, by 0.13 eV on average (10% of the gap), while HISS's and r²SCAN's failed it. HSE06's differences within a host missed by 0.14 eV, nearly their own mean size, its only three in oxides were about 0.4 eV too shallow, and no gate oxide or silicon nitride was checked."], "members": [{"member": "(+2/+1)", "HSE06": 0.88, "DD-r²SCAN": 1.19, "HISS": 1.17, "r²SCAN": 0.57}, {"member": "(+1/0)", "note": "Its own record has further notes.", "HSE06": 2.84, "DD-r²SCAN": 3.44, "HISS": 3.4, "r²SCAN": 2.09}, {"member": "(0/-1)", "note": "-1 is never the stable charge. Its own record has further notes.", "HSE06": 5.17, "DD-r²SCAN": 5.68, "HISS": 5.92, "r²SCAN": 4.3}, {"member": "(-1/-2)", "note": "-1 is never the stable charge.", "HSE06": 4.9, "DD-r²SCAN": 5.43, "HISS": 5.65, "r²SCAN": 4.05}], "agreement": {"margin": 0.03, "all methods": {"on_each_member's_sign": {"agree": 4, "disagree": 0}, "on_each_pair's_order": {"agree": 6, "disagree": 0}}, "DD-r²SCAN against HSE06": {"on_each_member's_sign": {"agree": 4, "disagree": 0}, "on_each_pair's_order": {"agree": 6, "disagree": 0}, "mean_difference": 0.487, "mean_absolute_difference_as_percent_of_the_mean_size": 14.1, "mean_absolute_difference_in_changes_between_members_as_percent_of_their_mean_size": 6.0}, "HISS against HSE06": {"on_each_member's_sign": {"agree": 4, "disagree": 0}, "on_each_pair's_order": {"agree": 6, "disagree": 0}, "mean_difference": 0.588, "mean_absolute_difference_as_percent_of_the_mean_size": 17.0, "mean_absolute_difference_in_changes_between_members_as_percent_of_their_mean_size": 10.5}, "r²SCAN against HSE06": {"on_each_member's_sign": {"agree": 4, "disagree": 0}, "on_each_pair's_order": {"agree": 6, "disagree": 0}, "mean_difference": -0.695, "mean_absolute_difference_as_percent_of_the_mean_size": 20.2, "mean_absolute_difference_in_changes_between_members_as_percent_of_their_mean_size": 11.9}}}, {"quantity": "the mean of the two charges' relaxation energies, in eV", "methods_and_checks": ["DFT, in supercells of 120 to 224 sites, with the screened hybrid HSE06, r²SCAN with 1/ε∞ of exact exchange (DD-r²SCAN), the middle-range hybrid HISS and plain r²SCAN. Each has its own band edges and its own curves, along the line between the two charges' minima. A small v is a vacancy. These missed their lab check: 20 in HSE06, mostly in GaN, were too large by 0.17 eV on average (53% of their mean), as an offset and not a factor, though changes within a host were good to 28%."], "members": [{"member": "(+2/+1)", "HSE06": 1.07, "DD-r²SCAN": 1.11, "r²SCAN": 0.89}, {"member": "(+1/0)", "note": "Its own record has further notes.", "HSE06": 1.54, "DD-r²SCAN": 1.58, "HISS": 1.66, "r²SCAN": 1.39}, {"member": "(0/-1)", "note": "-1 is never the stable charge. Its own record has further notes. HSE06's, DD-r²SCAN's, HISS's and r²SCAN's rest on an extended curve.", "HSE06": 1.14, "DD-r²SCAN": 1.22, "HISS": 1.26, "r²SCAN": 1.08}, {"member": "(-1/-2)", "note": "-1 is never the stable charge.", "HSE06": 0.96, "DD-r²SCAN": 0.99, "HISS": 1.03, "r²SCAN": 0.88}]}, {"quantity": "the classical barrier to capturing an electron, in eV, where the level is in the gap and the curves give one under 2.5", "methods_and_checks": ["DFT, in supercells of 120 to 224 sites, with the screened hybrid HSE06, r²SCAN with 1/ε∞ of exact exchange (DD-r²SCAN), the middle-range hybrid HISS and plain r²SCAN. Each has its own band edges and its own curves, along the line between the two charges' minima. A small v is a vacancy. These missed their lab check: half of 16 in HSE06 were 0.12 to 2.3 eV where the measured activation energy is under 0.09, so a high one doesn't show that the real capture is slow."], "members": [{"member": "(+2/+1)", "note": "HSE06's is over 2.5. r²SCAN's rests on an extended curve."}, {"member": "(+1/0)", "note": "Its own record has further notes."}, {"member": "(0/-1)", "note": "-1 is never the stable charge. Its own record has further notes. HSE06's, DD-r²SCAN's, HISS's and r²SCAN's rest on an extended curve.", "HSE06": 0.07, "DD-r²SCAN": 0.01, "HISS": 0.07}, {"member": "(-1/-2)", "note": "-1 is never the stable charge.", "HSE06": 0.0, "DD-r²SCAN": 0.01, "HISS": 0.0, "r²SCAN": 0.03}]}, {"quantity": "the classical barrier to capturing a hole, in eV, where the level is in the gap and the curves give one under 2.5", "methods_and_checks": ["DFT, in supercells of 120 to 224 sites, with the screened hybrid HSE06, r²SCAN with 1/ε∞ of exact exchange (DD-r²SCAN), the middle-range hybrid HISS and plain r²SCAN. Each has its own band edges and its own curves, along the line between the two charges' minima. A small v is a vacancy. These missed their lab check: half of 16 in HSE06 were 0.12 to 2.3 eV where the measured activation energy is under 0.09, so a high one doesn't show that the real capture is slow."], "members": [{"member": "(+2/+1)", "HSE06": 0.01, "DD-r²SCAN": 0.0, "HISS": 0.0, "r²SCAN": 0.02}, {"member": "(+1/0)", "note": "Its own record has further notes. HSE06's is 0.2 to 0.4, by where the extension begins. r²SCAN's rests on an extended curve. In HSE06 the range of the hole's barrier includes an extension from a point at which two orbitals seem to mix, which tends to be too high.", "r²SCAN": 0.08}, {"member": "(0/-1)", "note": "-1 is never the stable charge. Its own record has further notes. HSE06's is over 2.5."}, {"member": "(-1/-2)", "note": "-1 is never the stable charge. HSE06's is over 2.5."}]}]}